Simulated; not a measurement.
{"material": "amorphous Si₆₈B₂₂Al₁₀ oxide", "family": "silicate glasses and oxynitrides", "design": {"base": "Si", "second": "Al", "second_percent": 10, "third": "B", "third_percent": 22, "fourth": null, "fourth_percent": 0, "nitrogen": 0}, "nominal_atomic_percent": {"Al": 3.52, "B": 7.75, "O": 64.79, "Si": 23.94}, "method": "The learned potential PET-MAD-S 1.6 cooled 6 melts of about 100 atoms (starting temperature 4200 to 4500 K) at 120 K/ps, with its pressure corrected to DFT's, to 45% of their starting temperature, and then to 300 K in a few ps. r²SCAN+rVV10 then relaxed each glass's atoms and volume at 0 K. Springs kept the hot anions from pairing. So fast a quench leaves more disorder than a real glass has, and the composition may really crystallise or unmix. VASP then calculated the cells in r²SCAN+rVV10 at one k-point, without spin. A cell counts as relaxed if no force is over 0.15 eV/Å. A learned potential proposes how the ions follow a strain or a field, and directions in which it slides are pinned. That can leave one cell's modulus a fifth too high. The moduli are Voigt's averages, an upper bound. Neighbours are counted within 1.32 times the cation's usual distance to its three nearest anions, and their means are over the cations. The mean bond length averages each kind of bond's median. The formation energy is from the elements' crystals and molecules, whose runs had their own cutoff and k-meshes, with no correction. The electrons' responses are plain r²SCAN's. The spectrum is of independent electrons on a finer mesh, with the empty bands raised by HSE06's shift. Tauc's line is fitted where α is 30,000 to 200,000 per cm, and no gap is given where it ends well below the cells' lowest transitions. The index is at 633 nm, from ε∞ in a finite field, with that spectrum's dispersion.", "check_against_measurements": {"summary": "Against measurements on dense films and bulk glasses of oxides and oxynitrides, this method's mean error, and its root-mean-square error in a change, were: density 1% low and 5% (45 cases); Young's modulus 18% low and 21% (29 cases); index 1% high and 3% (34 cases); dielectric constant κ 3% low and 37% (76 cases); Tauc gap 13% low and 23% (31 cases, and 1 with no value). Over amorphous materials of all sorts, they were 1% high and 2% for 50 bond lengths, and 1% high and 13% for 53 coordination numbers. No formation energy or thermal conductivity was compared.", "properties": {"density": {"bar": "met", "least_change_taken_as_resolved": "12%"}, "Young's modulus": {"bar": "missed, with an error in a change of 21% (23% among films), against a bar of 11% and 64% for predicting no change", "least_change_taken_as_resolved": "26%"}, "refractive index": {"bar": "missed, with an error in a change of 4.1% among films, against a bar of 3.5% and 19% for predicting no change", "least_change_taken_as_resolved": "7%"}, "dielectric constant κ": {"bar": "missed, with an error in a change of 37% (45% among films), against a bar of 15% and 90% for predicting no change", "least_change_taken_as_resolved": "57%"}, "Tauc gap": {"bar": "missed, with an error in a change of 23%, against a bar of 9% and 39% for predicting no change", "least_change_taken_as_resolved": "26%"}, "mean bond length": {"bar": "missed, with an error in a change of 2.7% among films, against a bar of 2% and 22% for predicting no change", "least_change_taken_as_resolved": "4%"}, "mean coordination number": {"bar": "missed, with an error in a change of 13% (15% among films), against a bar of 10% and 69% for predicting no change", "least_change_taken_as_resolved": "17%"}}}, "density_g_per_cm3": {"mean": 2.224, "standard_error": 0.054, "cells": 6}, "youngs_modulus_gpa": {"mean": 64.29, "standard_error": 4.802, "cells": 6}, "refractive_index": {"mean": 1.482, "standard_error": 0.018, "cells": 4}, "static_dielectric_constant": {"mean": 4.066, "standard_error": 0.178, "cells": 4}, "tauc_gap_ev": {"mean": 7.589, "standard_error": 0.046, "cells": 4}, "mean_coordination": {"mean": 3.807, "standard_error": 0.022, "cells": 6}, "mean_bond_length_angstrom": {"mean": 1.589, "standard_error": 0.001, "cells": 6}, "formation_energy_ev_per_atom": {"mean": -2.882, "standard_error": 0.003, "cells": 6}, "reuss_lower_bound_on_youngs_modulus_gpa": 43.937, "neighbours": {"Al": {"O": {"number": 4.143, "median_distance_angstrom": 1.753}}, "B": {"O": {"number": 3.043, "median_distance_angstrom": 1.369}}, "O": {"Al": {"number": 0.223, "median_distance_angstrom": 1.753}, "B": {"number": 0.367, "median_distance_angstrom": 1.369}, "Si": {"number": 1.479, "median_distance_angstrom": 1.618}}, "Si": {"O": {"number": 4.007, "median_distance_angstrom": 1.618}}}, "spectrum": {"note": "Near and below the gap it includes the defect states that so fast a quench leaves.", "photon_energy_ev": [6.6, 7.1, 7.6, 8.1, 8.6, 9.1, 9.6, 10.1, 10.6], "epsilon_2": [0.003, 0.012, 0.039, 0.092, 0.227, 0.443, 0.813, 1.089, 1.392]}, "notes_on_the_results": {"remarks": ["HSE06's highest filled and lowest empty levels at Γ, which may be a defect's, lie 6.86, 6.61, 6.55, 6.01 eV apart in the cells. It puts the six levels on each side of the gap 1.14 eV further apart, on average, than r²SCAN does.", "Tauc's line is fitted to the cells' mean r²SCAN spectrum of independent electrons, raised by that much, where α is 30,000 to 200,000 cm⁻¹. α first reaches 10,000 cm⁻¹ at 7.70 eV and 100,000 cm⁻¹ at 9.05 eV.", "The cells' own indices are 1.533, 1.458, 1.462, 1.475, and those cells' mean density is 2.229 g/cm³."]}, "run_times": ["melt and quench on the learned potential PET-MAD-S 1.6 (with VASP's single points, to correct its pressure), 6 runs (97 to 102 atoms): 4,787 to 9,011 s each on 4 vCPUs (AMD EPYC).", "r²SCAN+rVV10 relaxation in VASP, 6 runs (97 to 102 atoms): 267 to 595 s each on 16 vCPUs (AMD EPYC).", "r²SCAN response to a field in VASP, 4 runs (97 to 102 atoms): 682 to 1,760 s each on 16 vCPUs (AMD EPYC, Intel Xeon).", "r²SCAN+rVV10 force constants in VASP, 4 runs (97 to 102 atoms): 602 to 713 s each on 16 vCPUs (AMD EPYC, Intel Xeon).", "r²SCAN+rVV10 elastic constants in VASP, 6 runs (97 to 102 atoms): 737 to 1,044 s each on 16 vCPUs (AMD EPYC).", "HSE06 levels in VASP, 4 runs (97 to 102 atoms): 137 to 168 s each on 16 vCPUs (AMD EPYC).", "r²SCAN optical spectrum in VASP, 4 runs (97 to 102 atoms): 417 to 656 s each on 16 vCPUs (AMD EPYC, Intel Xeon).", "r²SCAN response to a field in VASP (again, by damped steps, as the Born charges had missed their sum rule), 3 runs (97 to 102 atoms): 944 to 2,067 s each on 16 vCPUs (AMD EPYC, Intel Xeon)."]}